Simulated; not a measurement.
{"formula": "Sr2Au3Sn6", "space_group": "P-62m", "property": "Mössbauer parameters", "of": {"nucleus": "119Sn"}, "method": {"name": "r²SCAN", "program": "dft", "known_error": "In our tests its isomer shifts missed 27 measured ones by 0.12 mm/s on average, and its splittings were typically a quarter off, and too large for tin(II)."}, "notes": ["The parameters are for atoms at rest. Velocities are for the γ ray of 23.87 keV. The splitting has the sign of eQVzz, for the excited level's tabulated quadrupole moment Q of −132 mb (Stone, IAEA, INDC(NDS)-0833, 2021). A site's number counts its element's sites in the structure's order.", "The isomer shift is against CaSnO₃ or SnO₂, from the density at the nucleus by a straight line that is fitted to the measured shifts of 27 sites. How well it ranks similar crystals hasn't been tested.", "Spin–orbit coupling is left out, which can move the gradients at and beside Au and Sn. In our tests it moved some heavy elements' by next to nothing, and Bi's in Bi₂Se₃ by over half.", "Where the asymmetry is near 1, the signs and Vzz's axis say little.", "The remaining notes are on the crystal's structure and ground state.", "r²SCAN puts grey tin, the reference for Sn, about 0.1 eV per atom too far below white tin, the metal (against the real difference in Mehl et al., arXiv:2010.07168). So a metal's formation energy can be about 0.1 eV too high for each Sn atom, as our fit to measured intermetallics also finds, with a wide scatter. That changes its energy above the hull only where elemental Sn is a competing phase."], "structure": {"cell": {"a": 8.435, "c": 4.829}, "sites": [["Sr", "2c", "1/3", "2/3", 0], ["Au", "3g", 0.3593, 0, 0.5], ["Sn", "3f", 0.2059, 0, 0], ["Sn", "3g", 0.6777, 0, 0.5]], "relaxed_in": "r²SCAN", "starting_structure": "a calculated one from the Alexandria database"}, "values": {"sites": {"Sn1": {"isomer_shift_mm_per_s": 2.34, "quadrupole_splitting_mm_per_s": -0.28, "Vzz_1e21_V_per_m2": 3.09, "asymmetry": 0.83, "Vzz_axis": "at right angles to c"}, "Sn2": {"isomer_shift_mm_per_s": 2.27, "quadrupole_splitting_mm_per_s": -0.73, "Vzz_1e21_V_per_m2": 8.19, "asymmetry": 0.67, "Vzz_axis": "along c"}}, "mean_isomer_shift_mm_per_s": 2.3}, "ground_state": {"method": "r²SCAN", "program": "dft", "energy_above_hull_meV_per_atom": 77, "magnetic_order": "none"}, "notes_on_the_results": {"notes": ["By Löwdin's projections, Sn1's valence shell holds 1.51 s and 2.60 p electrons, of which the p orbital along the axis of Vzz holds 0.84 electrons, and the two across it 0.88 each on average; Sn2's valence shell holds 1.57 s and 2.79 p electrons, of which the p orbital along the axis of Vzz holds 0.84 electrons, and the two across it 0.98 each on average. These counts move charge from anions to cations, so they compare only between sites with like neighbours, and to about 0.03 electron. In our tests an imbalance of under 0.2 electron followed the gradient poorly. In a few test crystals an s electron was worth about +3.6 mm/s of shift, and a p electron −0.4."]}, "run_times": {"this_property": ["r²SCAN single point with electric field gradients (11 atoms, 832 k-points): 15 s on 16 vCPUs (AMD EPYC).", "r²SCAN single point with electric field gradients (11 atoms, 360 k-points): 36 s on 4 vCPUs (AMD EPYC).", "r²SCAN single point (11 atoms, 360 k-points): 45 s on 4 vCPUs (AMD EPYC).", "Together these used 9.4 vCPU-minutes."]}}